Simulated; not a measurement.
{"molecule": "Mo(PF3)", "what": "The cross section and rate for the ionisation of (trifluorophosphine)molybdenum by electrons, with its polarisability, in the gas", "formula": "F3MoP", "ligands": {"PF3": "trifluorophosphine"}, "about": "Each species is calculated as one molecule in vacuum, in its lowest form found. Molecules are chosen to fill series, and some have never been made.", "series": ["The ions of M(PF3), in the gas", "The ions of MoL (L neutral), in the gas", "The ions of Mo(CO)ₙ(PF3), in the gas", "The ions of Mo(PF3)ₙ, in the gas"], "method": {"structure": "The lowest form found of the neutral, a quintet, from starts that the learned potential OrbMol-v2 proposed. It was relaxed in ωB97X-D3(BJ), in PySCF.", "cross_section": "The binary-encounter-Bethe (BEB) model of Kim and Rudd (Phys. Rev. A 50, 3954), a formula with no fitted constant, on the binding and kinetic energies of Hartree–Fock orbitals from PySCF 2.15.1. Those are in def2-TZVP. The level with the largest share (89%) of the orbital that ωB97X-D3(BJ)'s ion lacks is moved to ωB97M-V's vertical ionisation energy, as is any that lies above that, and the others keep Hartree–Fock's energies, which are often too deep. The rates depend strongly on those levels, so they're rougher than the peak. It's the total over all the ions that a collision gives, but leaves out excitation followed by autoionisation. Orbitals of like energies are listed together. Atoms beyond Ne have that basis uncontracted, and SBKJC core potentials, after Huo and Kim (Chem. Phys. Lett. 319, 576). Ionisation from those cores is left out.", "on_G₀W₀'s_levels": "The same sum, on ωB97X-D3(BJ)'s orbitals in that basis, with their binding energies from PySCF's G₀W₀ (density-fitted, by analytic continuation), and with no level moved. Each estimates a band of the photoelectron spectrum, without spin–orbit coupling, though beyond about 20 eV a real band often breaks up into satellites. Levels that DFT puts deeper than 40 eV only keep DFT's energies, and are marked so. A level's make-up is Löwdin's, in the free atoms' orbitals. Each spin has levels of its own, which only roughly stand for the ion's multiplets.", "dipole_and_polarisability": "ωB97M-V without its VV10 term, in PySCF, with all electrons in x2c-TZVPPall and diffuse functions. The polarisability is the electronic part alone, from the dipole in small static fields."}, "checks_against_measurements": ["On 1 measured peak cross section of a transition metal's compound, BEB on Hartree–Fock's levels is off by 0.30 Å² (2.0%), but that is too few to judge. BEB on G₀W₀'s levels is off by 9.7%.", "The rates, and the cross sections away from the peak, aren't checked.", "On 23 measured first photoelectron bands of transition metals' compounds (mostly closed shells), G₀W₀ is off by a mean of 0.25 eV (2.6%) and at most 0.7 eV, which passes the limit of 5% that was set beforehand. Their deeper levels aren't checked.", "On 16 measured polarisabilities (of hydrides, halides, three metallocenes and OsO4), ωB97M-V is off by a mean of 0.31 Å³ (3.6%), which passes the limit of 6% that was set beforehand, as do its trends. It had no case like this one, so this counts as unchecked."], "doubts": ["Some of these results are doubtful; see the notes after them."], "vertical_ionisation_energy_eV": {"ωB97M-V": 6.7, "PBE0-D3(BJ)": 6.84, "r²SCAN-D4": 6.88, "B2GP-PLYP-D3(BJ)": 6.84, "CCSD(T)": 6.83}, "Hartree–Fock_orbitals_[binding_eV,kinetic_eV,electrons]": [[6.4, 34.1, 1, "moved to the ionisation energy"], [8.0, 28.4, 1], [10.1, 50.7, 3], [10.6, 49.9, 1], [13.6, 46.8, 2], [17.0, 89.8, 3], [17.5, 88.1, 3], [18.6, 81.5, 3], [18.8, 81.7, 1], [20.0, 70.2, 3], [20.5, 74.5, 3], [24.0, 62.0, 2], [43.3, 104.8, 4], [44.8, 92.9, 2], [44.9, 51.0, 2], [46.0, 49.7, 1], [52.3, 48.9, 3], [77.3, 32.9, 1], [82.6, 32.1, 1], [715.6, 1013.4, 6]], "BEB_cross_section_Å²": {"8 eV": 0.216, "10 eV": 0.776, "12 eV": 1.61, "15 eV": 2.8, "20 eV": 4.57, "30 eV": 7.59, "50 eV": 10.2, "70 eV": 11.0, "100 eV": 11.1, "200 eV": 9.38, "500 eV": 5.85, "1000 eV": 3.64}, "its_peak": {"eV": 86, "Å²": 11.2}, "BEB_rate_coefficient_for_Maxwellian_electrons_m³_per_s": {"kT = 2 eV": {"value": 9.3e-16, "with_the_methods'_highest_and_lowest_ionisation_energies": [8.7e-16, 9.3e-16]}, "kT = 3 eV": {"value": 4.6e-15, "with_the_methods'_highest_and_lowest_ionisation_energies": [4.4e-15, 4.6e-15]}, "kT = 5 eV": {"value": 2.1e-14, "with_the_methods'_highest_and_lowest_ionisation_energies": [2e-14, 2.1e-14]}, "kT = 10 eV": {"value": 8.5e-14, "with_the_methods'_highest_and_lowest_ionisation_energies": [8.3e-14, 8.5e-14]}}, "on_G₀W₀'s_levels": {"G₀W₀_levels_[binding_eV,kinetic_eV,electrons,make-up]": [[6.4, 42.6, 1, "74% Mo 4d"], [7.4, 31.6, 1, "52% Mo 4d, 43% Mo 5s"], [7.9, 48.2, 2, "94% Mo 4d"], [8.0, 48.2, 1, "95% Mo 4d"], [8.6, 48.4, 1, "89% Mo 4d"], [12.2, 53.3, 1, "38% F 2p, 20% P 3s"], [12.6, 54.3, 1, "38% F 2p"], [14.8, 92.7, 2, "100% F 2p"], [15.2, 89.1, 3, "97% F 2p"], [15.4, 88.4, 1, "97% F 2p"], [16.4, 81.7, 4, "98% F 2p"], [17.6, 63.2, 2, "75% F 2p"], [18.3, 75.3, 4, "83% F 2p"], [21.5, 62.4, 2, "58% F 2p, 24% P 3s"], [37.2, 105.5, 4, "88% F 2s"], [38.6, 90.7, 2, "76% F 2s"], [42.0, 50.1, 3, "99% Mo 4p", "DFT's"], [44.8, 49.5, 3, "99% Mo 4p", "DFT's"], [69.3, 33.0, 1, "98% Mo 4s", "DFT's"], [71.6, 32.8, 1, "98% Mo 4s", "DFT's"], [674.0, 1012.8, 6, "100% F 1s", "DFT's"]], "BEB_cross_section_Å²": {"8 eV": 0.353, "10 eV": 1.57, "12 eV": 2.7, "15 eV": 4.21, "20 eV": 6.65, "30 eV": 10.2, "50 eV": 13.0, "70 eV": 13.8, "100 eV": 13.7, "200 eV": 11.3, "500 eV": 6.95, "1000 eV": 4.3}, "its_peak": {"eV": 79, "Å²": 13.9}, "BEB_rate_coefficient_for_Maxwellian_electrons_m³_per_s": {"kT = 2 eV": 1.6e-15, "kT = 3 eV": 7.5e-15, "kT = 5 eV": 3.1e-14, "kT = 10 eV": 1.2e-13}, "agreement": "Its first level, at 6.41 eV, is 4% below ωB97M-V's vertical ionisation energy without its spin–orbit shift. Its peak is 24% above that on Hartree–Fock's levels, and its rate at kT = 3 eV is 61% above theirs."}, "in_ωB97M-V": {"dipole_moment_D": 4.93, "mean_polarisability_Å³": 13.3}, "atoms_in_ωB97X-D3(BJ)_Å": "Mo 0.000 0.000 0.000; F -2.209 1.579 -2.075; P -0.697 1.349 -1.645; F -0.188 1.053 -3.110; F -0.361 2.889 -1.551", "notes_on_the_results": {"doubts": ["The septet of Mo(PF3) lies too close to its quintet to be sure of its spin."]}, "run_times": ["ωB97X-D3(BJ) relaxations of a neutral species, with its vibrations, and its single points in four functionals and with spin–orbit coupling, and its ions at that structure, its Hartree–Fock orbitals and its dipole in small fields, in PySCF (5 atoms): 2,118 s on 4 vCPUs (AMD EPYC).", "ωB97X-D3(BJ) single points of a neutral and its cation, with the neutral's Hartree–Fock orbitals and G0W0 levels, in PySCF (5 atoms): 64 s on 4 vCPUs (Intel Xeon)."]}